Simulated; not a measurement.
{"formula": "Cs3Ag2InF9", "space_group": "P-3m1", "property": "magnetocrystalline anisotropy and orbital moments", "method": {"name": "r²SCAN with spin–orbit coupling, by second variation with a local stand-in for r²SCAN's exchange–correlation kernel in the spins' response", "program": "dft", "known_error": "On 20 ferromagnetic metals in our tests, given their measured structures and orders, it had the measured easy direction for 15 and the anisotropy constant within a factor of two for 10, but another order can reverse its sign."}, "notes": ["These values belong to the calculated collinear order, which may well not be the real one, and another order would have others.", "The finest k-mesh has 1,152 points, with 152 empty bands and a smearing of 0.1 eV.", "An element's sites are numbered as they come in the structure.", "The remaining notes are on the crystal's structure and ground state.", "Without a U, r²SCAN can turn an insulating oxide or halide with moments into a metal.", "r²SCAN can give a metal moments that are too large, or that the real one lacks, and can choose the wrong order."], "caution": "The crystal's structure or ground state is in some doubt; see the notes after the results.", "values": {"anisotropy_constant_MJ_per_m3": null}, "structure": {"cell": {"a": 6.334, "c": 7.808}, "sites": [["Cs", "1a", 0, 0, 0], ["Cs", "2d", "1/3", "2/3", 0.3177], ["Ag", "2d", "1/3", "2/3", 0.8331], ["In", "1b", 0, 0, 0.5], ["F", "3e", 0.5, 0, 0], ["F", "6i", 0.156, 0.844, 0.6532]], "relaxed_in": "r²SCAN", "starting_structure": "a calculated one from the Alexandria database"}, "ground_state": {"method": "r²SCAN", "program": "dft", "energy_above_hull_meV_per_atom": 14, "magnetic_order": "ferromagnetic", "kind_of_order_is_decided_in_this_method": false}, "notes_on_the_results": {"notes": ["None of the figures below is given as a value, since it is an oxide or a halide that comes out as a metal, which is often false and then spoils the anisotropy.", "Spin–orbit coupling is added to the collinear state by second variation. In r²SCAN the spin moments within atomic spheres are Ag 0.30, F1 0.10 μB.", "The easy axis comes out as c. Spins at right angles to it, along a, cost 0.0042 meV per magnetic atom more, so K = 0.0050 MJ/m³, to within about 0.0009 from the k-points and their smearing.", "Orbital moments within atomic spheres, in second variation, with the spins along c and then along a, and positive where parallel to the atom's spin: Ag 0.072 and 0.073; F1 −0.004 and −0.004 μB.", "The remaining notes are on the crystal's structure and ground state.", "The magnetic order is undecided, since the lowest states are too close to rank with confidence.", "The Ag ions lie on a symmetry axis and, by a rough count from the net moment, may have their d level partly filled, and no run started from a Jahn–Teller distortion that alternates from ion to ion. So r²SCAN could have missed a gap that needs such a distortion, or an order of the orbitals or charges.", "The ground state's Fermi level lies about 0.2 eV below a gap of about 2.5 eV, with 1 hole between them for every 15 atoms."]}, "run_times": {"this_property": ["r²SCAN single point with force-theorem magnetic anisotropy, 2 runs (15 atoms, 144 k-points, spin-polarised): 23 s and 2.0 min (1,152-point k-mesh for the non-self-consistent bands) on 16 vCPUs.", "pymatgen, Ewald sums of magnetic dipoles: 1 s on 4 vCPUs (AMD EPYC).", "Together these used 39 vCPU-minutes."]}}